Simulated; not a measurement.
{"material": "amorphous SiO₂/largely crystalline HfO₂ with an oxide layer of 50% Be and 50% In", "family": "dipole layers between amorphous silica and largely crystalline hafnia", "design": {"dopant": "Be", "codopant": "In", "share": 50}, "added_cations_1e14_per_cm2": {"Be": 3.63, "In": 3.63}, "method": "Learned potentials made this structure. NEP89 quenched the two films, and PET-MAD relaxed them, and then, with every mass set to 25 u, melted the middle of the stack at 5000 K, held it at 3200 K for 4.5 ps, cooled it to 1400 K in 9 ps and then to 100 K, and relaxed it. r²SCAN at 500 eV (PAW, Γ point, dipole correction) then relaxed it for up to 12 steps, towards 0.12 eV/Å. Atoms tagged 0 stayed where the potentials put them, and those tagged 2 moved as one body. The undoped stacks' and crystalline oxides' values were calculated beforehand in the DFT code, with the same PAW files. A threshold shift is the vacuum step of a blank, which is the same stack with a layer of HfO₂, less this stack's.", "check_against_measurements": "This method missed its check: for six elements, differences between mean shifts were 0.32 V off, where 0.25 was allowed and predicting no change gives 0.44. That supports a large change's direction, and not its size. The other quantities are unchecked. No measured shift was compared for Be. No measured shift was compared for In.", "limits": "There is no silicon channel, gate metal or fixed charge, and the layer was put at the interface by hand. The potentials have no explicit long-range electrostatics. PET-MAD's energies favour large dipoles more than r²SCAN's do, so it probably exaggerates differences between layers. The slab's free faces can set its gap. The melt's height is fixed by an assumed volume for each oxide, which the added thickness mostly repeats.", "note": "This is one small glass. Its step scatters from glass to glass by 0.6 to 1.2 V, depending on the layer, so only the mean of many is a prediction. A state's shares are as the DFT code divides it among the atoms, and another division would give other shares.", "zero_of_the_shifts": "The blank only adds HfO₂ to HfO₂, which should shift nothing, yet its vacuum step lies 0.26 ± 0.05 V from that of the stack with no layer, for an unknown cause. So the zero of these shifts is unsure by about that much, and those from the blank were mostly more negative than the measured ones. This layer's mean shift is negative from the blank and positive from the stack with no layer, so the calculation doesn't show which way it moves a threshold.", "threshold_shift_of_all_cells_V": {"mean": -0.078, "standard_error": 0.077, "cells": 125, "mean_from_the_stack_with_no_layer": 0.182}, "r2SCAN": {"vacuum_step_hafnia_less_silica_eV": -1.421, "slab_gap_eV": 3.276, "highest_filled_state_shares": {"O": 0.95, "Si": 0.01, "Hf": 0.04, "In": 0.0, "Be": 0.0}, "lowest_empty_state_shares": {"O": 0.54, "Si": 0.04, "Hf": 0.07, "In": 0.34, "Be": 0.01}, "threshold_shift_V": -0.104, "largest_force_left_eV_per_angstrom": 0.105, "dopants": {"Be": {"effective_coordination_number": 3.34, "oxygen_bond_angstrom": 1.577, "share_of_its_oxygens_on_Si": 0.83, "share_of_its_oxygens_on_Hf": 0.25}, "In": {"effective_coordination_number": 4.44, "oxygen_bond_angstrom": 2.105, "share_of_its_oxygens_on_Si": 0.38, "share_of_its_oxygens_on_Hf": 0.62}}, "Si_O_Si_bridges": 39, "oxygens_on_one_Si": 17, "O_O_bonds": 0}, "structure_from_the_learned_potentials": {"cell_angstrom": [10.5, 10.5, 28.0], "elements": "O Si Si O O O Si O O O O Si O Si Si O Si Si O O O Si Si O O O O O O O O O Si O O O Si Si O O O Si O O O O Si O Si O Si O O O O Si O O Si Si O O Si Si O O Si O Si O O O Hf O O Hf O O Hf O O O Hf Hf Hf O O Hf O O Hf O O Hf O O O Hf O O O O O O Hf Hf O O O O O O O O O O O Hf Hf O O O O O O Hf Hf O O Hf O O Hf Hf Hf O O O O Hf O Hf Hf Hf In O O O O Be Be O In O O Be Be O O O In In", "tags": "110111100111101011111011101101111001010000000011000001100111110010010000122122112221122122111222111111122111211212221221112122122211222221111221111111111111111111", "positions_angstrom": [[1.711, 3.412, 9.892], [1.96, 8.247, 9.274], [0.545, 3.571, 8.74], [9.162, 10.251, 13.58], [9.895, 4.147, 9.756], [7.463, 1.124, 9.411], [3.983, 9.634, 11.165], [4.433, 6.752, 5.153], [5.133, 9.379, 5.649], [7.348, 8.827, 12.239], [4.824, 5.472, 9.345], [9.532, 5.438, 10.582], [9.368, 2.738, 18.164], [8.955, 9.348, 6.789], [2.953, 9.984, 13.934], [5.259, 4.156, 5.209], [0.774, 7.49, 11.739], [8.974, 6.386, 15.896], [9.178, 3.315, 13.942], [5.11, 0.102, 10.478], [3.661, 3.697, 14.351], [8.358, 6.497, 8.043], [0.324, 3.469, 13.836], [6.718, 4.27, 13.026], [2.962, 4.708, 11.953], [4.256, 7.725, 7.59], [8.927, 6.547, 9.578], [8.572, 5.144, 11.846], [6.817, 6.023, 7.967], [1.414, 10.074, 14.375], [2.152, 7.486, 12.441], [3.512, 8.516, 14.3], [6.164, 0.093, 9.261], [9.848, 2.943, 7.766], [9.446, 10.3, 8.003], [0.861, 4.893, 14.332], [4.066, 5.213, 5.587], [1.619, 4.232, 11.331], [5.896, 3.523, 7.619], [5.955, 1.586, 5.694], [10.474, 4.151, 5.476], [6.244, 3.152, 6.073], [1.408, 8.662, 7.826], [2.59, 8.597, 5.586], [10.284, 9.016, 5.864], [8.441, 7.936, 7.363], [6.884, 5.032, 11.573], [9.237, 10.098, 10.84], [6.064, 0.06, 6.307], [7.864, 3.404, 5.887], [1.165, 8.214, 6.293], [2.559, 4.74, 5.139], [1.379, 4.453, 7.642], [7.195, 9.291, 9.267], [0.645, 3.339, 12.243], [1.242, 4.994, 6.091], [0.971, 6.608, 6.122], [2.538, 6.714, 9.193], [8.854, 9.309, 12.279], [8.514, 10.321, 9.412], [3.136, 10.363, 12.345], [6.85, 4.264, 10.1], [9.262, 3.897, 6.551], [3.867, 6.323, 8.38], [4.654, 8.338, 11.88], [5.434, 0.229, 7.807], [4.122, 8.143, 5.992], [0.711, 8.178, 10.276], [6.134, 4.733, 8.68], [9.126, 5.378, 7.193], [7.634, 10.082, 6.15], [3.843, 5.244, 7.186], [2.754, 2.214, 15.543], [5.503, 7.703, 21.044], [5.502, 10.426, 20.851], [5.412, 2.262, 18.446], [9.003, 7.703, 21.043], [7.255, 5.217, 22.805], [2.16, 7.386, 18.566], [6.766, 3.942, 18.343], [9.005, 10.426, 20.851], [0.252, 2.776, 22.855], [9.003, 3.924, 22.432], [8.639, 4.408, 18.719], [8.834, 0.8, 18.306], [3.752, 5.217, 22.806], [9.001, 2.452, 21.043], [5.788, 0.439, 15.745], [3.752, 8.025, 22.858], [7.252, 2.775, 22.861], [2.093, 0.096, 18.638], [7.145, 1.467, 19.256], [3.448, 9.063, 19.182], [9.004, 9.173, 22.434], [0.253, 8.025, 22.857], [0.254, 10.468, 22.808], [5.519, 5.452, 16.275], [2.367, 3.782, 18.912], [3.042, 9.262, 9.888], [0.138, 7.347, 19.234], [8.321, 5.717, 14.624], [8.095, 7.492, 16.66], [9.314, 5.301, 17.115], [0.252, 5.218, 22.806], [2.003, 3.923, 22.432], [4.666, 7.327, 15.61], [3.819, 6.428, 19.309], [0.334, 0.962, 19.221], [7.253, 10.466, 22.808], [7.836, 0.9, 16.464], [5.768, 9.029, 15.406], [9.005, 5.177, 20.848], [4.932, 2.382, 16.499], [2.004, 10.426, 20.851], [5.504, 5.177, 20.849], [5.504, 2.452, 21.045], [2.93, 6.86, 16.647], [5.504, 3.924, 22.432], [7.252, 6.588, 21.332], [2.194, 3.572, 16.947], [6.47, 1.861, 14.4], [7.499, 9.304, 19.01], [2.003, 2.452, 21.043], [0.962, 2.257, 14.66], [3.753, 2.776, 22.858], [3.753, 1.337, 21.334], [5.53, 5.683, 18.344], [7.254, 8.025, 22.859], [2.002, 5.177, 20.849], [2.003, 9.173, 22.433], [5.328, 0.218, 17.748], [7.401, 6.388, 19.168], [0.252, 6.587, 21.331], [5.504, 9.174, 22.434], [0.252, 1.337, 21.332], [2.002, 7.704, 21.041], [3.753, 10.467, 22.809], [1.592, 8.98, 17.526], [2.211, 0.957, 16.938], [5.46, 9.161, 18.937], [0.535, 5.791, 11.25], [7.252, 1.338, 21.334], [3.752, 6.588, 21.331], [8.815, 7.98, 18.441], [8.481, 1.417, 14.476], [4.2, 6.243, 13.852], [1.423, 5.413, 18.344], [10.48, 7.093, 15.738], [3.556, 1.606, 19.239], [6.201, 7.914, 11.872], [3.516, 4.918, 13.379], [9.927, 8.03, 12.444], [0.415, 9.146, 15.818], [5.387, 7.636, 17.67], [4.27, 4.012, 18.716], [8.262, 4.631, 13.558], [3.608, 7.505, 13.004], [9.619, 9.604, 17.428], [3.872, 0.594, 14.751], [6.287, 6.458, 11.514], [1.412, 5.46, 16.185], [5.659, 3.803, 14.89]]}, "structure_after_r2SCAN": {"cell_angstrom": [10.5, 10.5, 28.0], "elements": "O Si Si O O O Si O O O O Si O Si Si O Si Si O O O Si Si O O O O O O O O O Si O O O Si Si O O O Si O O O O Si O Si O Si O O O O Si O O Si Si O O Si Si O O Si O Si O O O Hf O O Hf O O Hf O O O Hf Hf Hf O O Hf O O Hf O O Hf O O O Hf O O O O O O Hf Hf O O O O O O O O O O O Hf Hf O O O O O O Hf Hf O O Hf O O Hf Hf Hf O O O O Hf O Hf Hf Hf In O O O O Be Be O In O O Be Be O O O In In", "tags": "110111100111101011111011101101111001010000000011000001100111110010010000122122112221122122111222111111122111211212221221112122122211222221111221111111111111111111", "positions_angstrom": [[1.735, 3.371, 9.836], [1.991, 8.262, 9.256], [0.545, 3.571, 8.74], [9.223, 10.185, 13.618], [9.908, 4.149, 9.756], [7.504, 1.152, 9.384], [4.021, 9.681, 11.069], [4.433, 6.752, 5.153], [5.133, 9.379, 5.649], [7.389, 8.842, 12.22], [4.824, 5.467, 9.342], [9.57, 5.461, 10.551], [9.327, 2.836, 17.917], [8.955, 9.348, 6.789], [2.968, 10.028, 13.799], [5.259, 4.156, 5.209], [0.812, 7.487, 11.696], [8.948, 6.464, 15.697], [9.162, 3.347, 13.773], [5.147, 0.184, 10.45], [3.691, 3.745, 14.135], [8.358, 6.497, 8.043], [0.302, 3.503, 13.701], [6.708, 4.307, 12.908], [3.016, 4.755, 11.793], [4.256, 7.725, 7.59], [8.964, 6.57, 9.558], [8.592, 5.18, 11.793], [6.817, 6.023, 7.967], [1.442, 10.155, 14.223], [2.202, 7.477, 12.365], [3.548, 8.574, 14.156], [6.199, 0.134, 9.24], [9.848, 2.943, 7.766], [9.446, 10.3, 8.003], [0.824, 4.946, 14.133], [4.066, 5.213, 5.587], [1.666, 4.23, 11.245], [5.896, 3.523, 7.619], [5.955, 1.586, 5.694], [10.474, 4.151, 5.476], [6.244, 3.152, 6.073], [1.408, 8.662, 7.826], [2.59, 8.597, 5.586], [10.284, 9.016, 5.864], [8.441, 7.936, 7.363], [6.906, 5.078, 11.488], [9.263, 10.122, 10.846], [6.064, 0.06, 6.307], [7.864, 3.404, 5.887], [1.165, 8.214, 6.293], [2.559, 4.74, 5.139], [1.379, 4.453, 7.642], [7.209, 9.318, 9.28], [0.697, 3.318, 12.136], [1.242, 4.994, 6.091], [0.971, 6.608, 6.122], [2.54, 6.72, 9.192], [8.902, 9.29, 12.265], [8.535, 10.338, 9.414], [3.137, 10.401, 12.211], [6.879, 4.248, 10.061], [9.262, 3.897, 6.551], [3.867, 6.323, 8.38], [4.705, 8.385, 11.769], [5.434, 0.229, 7.807], [4.122, 8.143, 5.992], [0.75, 8.235, 10.267], [6.134, 4.733, 8.68], [9.126, 5.378, 7.193], [7.634, 10.082, 6.15], [3.843, 5.244, 7.186], [2.758, 2.294, 15.316], [5.466, 7.803, 20.798], [5.465, 10.526, 20.604], [5.381, 2.34, 18.236], [8.966, 7.802, 20.796], [7.218, 5.316, 22.559], [2.123, 7.481, 18.294], [6.727, 4.018, 18.144], [8.968, 10.526, 20.605], [0.215, 2.876, 22.609], [8.966, 4.023, 22.186], [8.598, 4.493, 18.502], [8.819, 0.893, 18.112], [3.715, 5.317, 22.56], [8.964, 2.552, 20.796], [5.791, 0.484, 15.542], [3.715, 8.125, 22.611], [7.216, 2.875, 22.615], [2.045, 0.16, 18.396], [7.118, 1.548, 19.03], [3.399, 9.143, 18.927], [8.967, 9.272, 22.188], [0.217, 8.125, 22.611], [0.217, 10.567, 22.562], [5.52, 5.508, 16.103], [2.325, 3.832, 18.645], [3.104, 9.287, 9.789], [0.107, 7.425, 18.986], [8.272, 5.751, 14.466], [8.071, 7.587, 16.432], [9.287, 5.397, 16.919], [0.215, 5.317, 22.56], [1.967, 4.022, 22.186], [4.718, 7.392, 15.433], [3.777, 6.532, 19.072], [0.309, 1.086, 18.984], [7.216, 10.565, 22.562], [7.822, 0.983, 16.288], [5.825, 9.088, 15.21], [8.968, 5.276, 20.602], [4.943, 2.472, 16.291], [1.967, 10.525, 20.605], [5.467, 5.277, 20.603], [5.467, 2.552, 20.799], [2.939, 6.931, 16.424], [5.467, 4.023, 22.186], [7.216, 6.688, 21.086], [2.247, 3.707, 16.674], [6.491, 1.882, 14.193], [7.446, 9.361, 18.816], [1.967, 2.551, 20.797], [0.906, 2.299, 14.554], [3.716, 2.876, 22.612], [3.716, 1.436, 21.088], [5.49, 5.754, 18.157], [7.217, 8.124, 22.613], [1.965, 5.276, 20.603], [1.966, 9.272, 22.187], [5.304, 0.296, 17.531], [7.371, 6.465, 18.938], [0.215, 6.687, 21.085], [5.467, 9.273, 22.188], [0.215, 1.437, 21.086], [1.966, 7.803, 20.795], [3.716, 10.566, 22.563], [1.539, 9.075, 17.248], [2.252, 1.104, 16.765], [5.42, 9.245, 18.726], [0.572, 5.807, 11.195], [7.215, 1.437, 21.088], [3.716, 6.688, 21.085], [8.773, 8.06, 18.223], [8.496, 1.457, 14.335], [4.292, 6.295, 13.672], [1.388, 5.479, 18.104], [10.445, 7.17, 15.492], [3.528, 1.678, 19.014], [6.245, 7.956, 11.777], [3.607, 4.977, 13.192], [9.956, 8.002, 12.407], [0.268, 9.24, 15.548], [5.374, 7.71, 17.468], [4.223, 4.085, 18.521], [8.263, 4.649, 13.426], [3.666, 7.553, 12.876], [9.577, 9.695, 17.239], [3.89, 0.652, 14.587], [6.365, 6.522, 11.36], [1.408, 5.572, 15.948], [5.677, 3.849, 14.743]]}, "run_times": ["melt and quench of 2 cells with the learned potential PET-MAD, 64 runs (162 atoms): 2,107 to 5,176 s each on 4 vCPUs (AMD EPYC, Intel Xeon).", "r²SCAN relaxation, 128 runs (162 atoms): 114 to 849 s each on 16 vCPUs (AMD EPYC, Intel Xeon).", "HSE06 single point, 4 runs (162 atoms): 663 to 802 s each on 16 vCPUs (Intel Xeon)."]}